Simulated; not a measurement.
{"material": "amorphous Si₉₄Ca₆ oxide", "family": "silicate glasses and oxynitrides", "design": {"base": "Si", "second": "Ca", "second_percent": 6, "third": null, "third_percent": 0, "fourth": null, "fourth_percent": 0, "nitrogen": 0}, "nominal_atomic_percent": {"Ca": 2.04, "O": 65.99, "Si": 31.97}, "method": "One cell of this glass, which learned potentials quenched from the melt and DFT then relaxed. One cell's values scatter about the glass's. Springs kept the hot anions from pairing. So fast a quench leaves more disorder than a real glass has, and the composition may really crystallise or unmix. VASP then calculated the cells in r²SCAN+rVV10 at one k-point, without spin. A cell counts as relaxed if no force is over 0.15 eV/Å. A learned potential proposes how the ions follow a strain or a field, and directions in which it slides are pinned. That can leave one cell's modulus a fifth too high. The moduli are Voigt's averages, an upper bound. Neighbours are counted within 1.32 times the cation's usual distance to its three nearest anions, and their means are over the cations. The mean bond length averages each kind of bond's median. The formation energy is from the elements' crystals and molecules, whose runs had their own cutoff and k-meshes, with no correction. The electrons' responses are plain r²SCAN's. The spectrum is of independent electrons on a finer mesh, with the empty bands raised by HSE06's shift. Tauc's line is fitted where α is 30,000 to 200,000 per cm, and no gap is given where it ends well below the cells' lowest transitions. The index is at 633 nm, from ε∞ in a finite field, with that spectrum's dispersion.", "check_against_measurements": {"summary": "Against measurements on dense films and bulk glasses of oxides and oxynitrides, this method's mean error, and its root-mean-square error in a change, were: density 1% low and 5% (45 cases); Young's modulus 18% low and 21% (29 cases); index 1% high and 3% (34 cases); dielectric constant κ 3% low and 37% (76 cases); Tauc gap 13% low and 23% (31 cases, and 1 with no value). Over amorphous materials of all sorts, they were 1% high and 2% for 50 bond lengths, and 1% high and 13% for 53 coordination numbers. No formation energy or thermal conductivity was compared.", "properties": {"density": {"bar": "met", "least_change_taken_as_resolved": "12%"}, "Young's modulus": {"bar": "missed, with an error in a change of 21% (23% among films), against a bar of 11% and 64% for predicting no change", "least_change_taken_as_resolved": "26%"}, "refractive index": {"bar": "missed, with an error in a change of 4.1% among films, against a bar of 3.5% and 19% for predicting no change", "least_change_taken_as_resolved": "7%"}, "dielectric constant κ": {"bar": "missed, with an error in a change of 37% (45% among films), against a bar of 15% and 90% for predicting no change", "least_change_taken_as_resolved": "57%"}, "Tauc gap": {"bar": "missed, with an error in a change of 23%, against a bar of 9% and 39% for predicting no change", "least_change_taken_as_resolved": "26%"}, "mean bond length": {"bar": "missed, with an error in a change of 2.7% among films, against a bar of 2% and 22% for predicting no change", "least_change_taken_as_resolved": "4%"}, "mean coordination number": {"bar": "missed, with an error in a change of 13% (15% among films), against a bar of 10% and 69% for predicting no change", "least_change_taken_as_resolved": "17%"}}}, "atoms_in_the_cell": {"Ca": 2, "O": 66, "Si": 32}, "density_g_per_cm3": 2.306, "youngs_modulus_gpa": 67.985, "mean_coordination": 4.147, "mean_bond_length_angstrom": 1.695, "formation_energy_ev_per_atom": -2.989, "bulk_modulus_gpa": 42.15, "shear_modulus_gpa": 27.61, "failures": [], "structure_from_the_learned_potential": {"cubic_cell_side_angstrom": 11.384, "positions_angstrom": {"Ca": [[10.307, 7.689, 3.401], [4.512, 4.676, 5.007]], "O": [[7.33, 8.854, 0.89], [6.109, 11.365, 6.278], [9.645, 6.744, 10.059], [6.79, 10.365, 10.197], [2.944, 4.672, 3.11], [2.148, 3.583, 5.361], [6.416, 3.13, 11.051], [0.028, 1.012, 9.142], [0.583, 4.058, 3.512], [9.943, 8.514, 0.639], [7.219, 3.656, 2.023], [9.376, 3.894, 3.524], [1.618, 2.877, 10.225], [3.237, 8.841, 3.378], [9.794, 2.323, 7.622], [3.754, 2.568, 3.864], [2.994, 10.452, 10.272], [8.215, 0.112, 4.641], [10.644, 0.398, 3.546], [1.625, 10.794, 4.065], [1.155, 2.927, 7.701], [4.27, 10.419, 7.954], [5.258, 6.606, 4.08], [0.922, 7.597, 2.747], [9.161, 9.352, 9.69], [3.133, 7.815, 10.297], [4.814, 9.316, 0.325], [0.231, 8.477, 9.813], [8.782, 0.587, 9.303], [0.647, 1.4, 5.539], [10.068, 9.649, 5.04], [8.849, 10.927, 0.348], [5.603, 4.109, 6.759], [1.875, 7.39, 8.038], [6.033, 1.31, 3.964], [5.743, 8.829, 6.454], [10.891, 3.776, 5.884], [8.373, 4.393, 6.736], [7.398, 2.175, 6.058], [6.943, 4.711, 4.444], [10.406, 4.847, 8.329], [4.427, 6.589, 8.436], [2.618, 0.997, 8.605], [9.054, 9.783, 2.749], [3.831, 10.382, 5.401], [6.401, 5.299, 9.662], [11.36, 4.871, 10.744], [1.516, 1.877, 3.111], [7.921, 6.179, 2.87], [10.98, 8.582, 7.256], [3.309, 6.83, 1.675], [7.197, 3.017, 8.563], [2.258, 9.111, 1.017], [1.634, 9.996, 8.084], [7.595, 7.396, 5.155], [6.969, 6.955, 7.715], [5.112, 2.047, 1.655], [2.262, 4.592, 0.669], [6.172, 7.819, 10.061], [3.966, 0.022, 2.971], [2.347, 5.355, 9.567], [8.747, 4.28, 10.315], [10.406, 6.034, 4.704], [10.079, 11.09, 7.229], [4.852, 4.667, 1.252], [8.361, 9.084, 6.953]], "Si": [[0.778, 0.771, 4.015], [10.019, 0.899, 8.315], [2.344, 8.034, 2.267], [9.861, 9.588, 6.673], [0.95, 2.863, 6.13], [3.374, 5.234, 1.656], [10.025, 5.177, 9.884], [7.196, 3.921, 9.887], [0.84, 8.607, 8.294], [1.36, 1.929, 8.965], [1.545, 4.445, 10.638], [8.77, 9.539, 1.178], [2.959, 6.77, 9.09], [6.798, 6.387, 4.141], [4.979, 10.243, 6.507], [5.865, 3.392, 1.158], [9.797, 3.877, 7.203], [8.369, 10.705, 10.179], [6.917, 0.905, 5.235], [3.186, 10.337, 3.92], [7.158, 8.065, 6.564], [5.971, 6.661, 8.951], [9.476, 10.773, 3.997], [2.139, 3.332, 3.67], [4.665, 1.475, 3.112], [10.675, 4.571, 4.267], [2.9, 10.795, 8.71], [7.939, 4.523, 3.158], [6.248, 9.069, 11.055], [3.286, 9.158, 11.188], [10.124, 8.244, 10.402], [7.002, 3.462, 6.985]]}}, "structure_relaxed_by_dft": {"cubic_cell_side_angstrom": 11.358, "positions_angstrom": {"Ca": [[10.289, 7.675, 3.361], [4.476, 4.706, 5.022]], "O": [[7.312, 8.84, 0.884], [6.103, 11.345, 6.294], [9.614, 6.735, 10.039], [6.762, 10.349, 10.168], [2.964, 4.664, 3.112], [2.158, 3.578, 5.359], [6.409, 3.093, 11.017], [0.021, 1.021, 9.127], [0.6, 4.067, 3.509], [9.931, 8.51, 0.638], [7.211, 3.617, 2.023], [9.367, 3.885, 3.526], [1.614, 2.865, 10.226], [3.207, 8.804, 3.401], [9.773, 2.323, 7.573], [3.752, 2.55, 3.862], [2.946, 10.432, 10.258], [8.202, 0.106, 4.66], [10.613, 0.404, 3.536], [1.61, 10.77, 4.085], [1.147, 2.94, 7.698], [4.263, 10.381, 7.957], [5.238, 6.594, 4.04], [0.931, 7.514, 2.733], [9.147, 9.347, 9.661], [3.105, 7.798, 10.272], [4.788, 9.299, 0.325], [0.243, 8.454, 9.785], [8.747, 0.6, 9.264], [0.639, 1.412, 5.536], [10.058, 9.619, 5.02], [8.823, 10.921, 0.343], [5.581, 4.148, 6.766], [1.881, 7.364, 7.998], [6.013, 1.251, 3.948], [5.731, 8.802, 6.442], [10.877, 3.798, 5.869], [8.355, 4.408, 6.712], [7.358, 2.202, 6.013], [6.918, 4.697, 4.429], [10.391, 4.842, 8.314], [4.422, 6.565, 8.419], [2.615, 1.003, 8.575], [9.027, 9.764, 2.745], [3.834, 10.368, 5.397], [6.399, 5.281, 9.654], [11.336, 4.872, 10.74], [1.507, 1.877, 3.106], [7.904, 6.154, 2.845], [10.952, 8.543, 7.233], [3.34, 6.821, 1.668], [7.188, 3.008, 8.526], [2.238, 9.085, 1.034], [1.628, 9.976, 8.046], [7.573, 7.375, 5.132], [6.969, 6.926, 7.697], [5.096, 2.023, 1.647], [2.271, 4.59, 0.68], [6.155, 7.802, 10.035], [3.93, 0.004, 2.952], [2.342, 5.331, 9.543], [8.738, 4.254, 10.294], [10.384, 6.045, 4.688], [10.067, 11.064, 7.205], [4.865, 4.645, 1.246], [8.341, 9.069, 6.933]], "Si": [[0.769, 0.776, 4.016], [9.995, 0.905, 8.284], [2.347, 7.995, 2.269], [9.845, 9.562, 6.654], [0.948, 2.875, 6.129], [3.393, 5.225, 1.658], [10.005, 5.169, 9.869], [7.189, 3.896, 9.861], [0.844, 8.581, 8.261], [1.359, 1.931, 8.954], [1.544, 4.434, 10.629], [8.749, 9.531, 1.17], [2.951, 6.748, 9.066], [6.78, 6.373, 4.111], [4.974, 10.219, 6.512], [5.863, 3.358, 1.147], [9.776, 3.883, 7.18], [8.341, 10.697, 10.147], [6.897, 0.899, 5.233], [3.167, 10.306, 3.928], [7.148, 8.04, 6.548], [5.968, 6.636, 8.932], [9.453, 10.748, 3.993], [2.148, 3.326, 3.666], [4.649, 1.448, 3.101], [10.664, 4.58, 4.259], [2.885, 10.776, 8.693], [7.925, 4.498, 3.15], [6.223, 9.054, 11.029], [3.257, 9.14, 11.169], [10.107, 8.234, 10.372], [6.98, 3.48, 6.958]]}}, "run_times": ["melt and quench on the learned potential PET-MAD-S 1.6 (with VASP's single points, to correct its pressure), 6 runs (100 atoms): 4,207 to 7,826 s each on 4 vCPUs (AMD EPYC).", "r²SCAN+rVV10 relaxation in VASP, 6 runs (100 atoms): 208 to 312 s each on 16 vCPUs (AMD EPYC, Intel Xeon).", "r²SCAN response to a field in VASP, 4 runs (100 atoms): 765 to 1,646 s each on 16 vCPUs (AMD EPYC, Intel Xeon).", "r²SCAN+rVV10 force constants in VASP, 4 runs (100 atoms): 457 to 824 s each on 16 vCPUs (AMD EPYC, Intel Xeon).", "r²SCAN+rVV10 elastic constants in VASP, 6 runs (100 atoms): 604 to 782 s each on 16 vCPUs (AMD EPYC, Intel Xeon).", "HSE06 levels in VASP, 4 runs (100 atoms): 126 to 223 s each on 16 vCPUs (AMD EPYC).", "r²SCAN optical spectrum in VASP, 4 runs (100 atoms): 366 to 853 s each on 16 vCPUs (AMD EPYC, Intel Xeon).", "r²SCAN response to a field in VASP (again, by damped steps, as the Born charges had missed their sum rule), 2 runs (100 atoms): 2,355 to 2,862 s each on 16 vCPUs (AMD EPYC)."]}